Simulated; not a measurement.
{"formula": "Ta2Ru5Ge", "space_group": "Pbam", "property": "orbital make-up of the electronic states", "method": {"name": "r²SCAN, with Löwdin's projections of the states", "program": "our DFT code", "known_error": "In our tests on 61 crystals, our DFT code and VASP agreed within 0.05 eV on a centre and 1 point on a share nine times in ten, but another choice of orbitals often changes a share by 10 to 60% of itself, and typically moves a centre by 0.1 eV, or by 0.3 for an early metal's d and 0.7 for a metal's p."}, "notes": ["Our DFT code projects the states on free atoms' orbitals, made orthogonal by Löwdin's method, and our own script averages over energy, so counts and shares are approximate.", "A shell's centre is the mean energy of the middle 80% of its filled states, over all its element's atoms, and its marks are the means around their 10% and 90% points. Its count includes its share of the bonds, so a formally empty shell has one too.", "Energies are from the Fermi level, and states are counted down to −12 eV, or −17 for Ta 5d, Ge 4s and Ge 4p. A shell may have gaps between its marks, so its centre is a mean and needn't be a level. Weight in a distant band can pull a mark far out, and the centre too.", "Densities of states are of both spins, and are converged to about 5%, except beside narrow peaks and in dips. Those at the Fermi level are averaged over about 0.1 eV, so beside a steep edge they take in its tail.", "The rest of the states lies in shells that aren't named, such as most elements' outer s, or in no orbital, as between the atoms. Most metals' empty p shells aren't projected on, so their neighbours' counts and shares take in part of that weight.", "These states are calculated without spin–orbit coupling, which would split Ta 5d."], "structure": {"cell": {"a": 5.392, "b": 10.498, "c": 4.103}, "sites": [["Ta", "4g", 0.1658, 0.14, 0], ["Ru", "2b", 0, 0, 0.5], ["Ru", "4g", 0.1805, 0.3911, 0], ["Ru", "4h", 0.0922, 0.7443, 0.5], ["Ge", "2d", 0, 0.5, 0.5]], "relaxed_in": "r²SCAN", "starting_structure": "a calculated one from the Alexandria database"}, "values": {"filled_shells": {"Ta 5d": {"electrons_per_atom": 3.7, "centre_eV": -3.19, "lower_mark_eV": -5.3, "upper_mark_eV": -0.9}, "Ru 4d": {"electrons_per_atom": 7.3, "centre_eV": -2.67, "lower_mark_eV": -5.0, "upper_mark_eV": -0.7}, "Ge 4s": {"electrons_per_atom": 1.3, "centre_eV": -9.84, "lower_mark_eV": -10.5, "upper_mark_eV": -4.8}, "Ge 4p": {"electrons_per_atom": 2.8, "centre_eV": -4.22, "lower_mark_eV": -6.2, "upper_mark_eV": -1.3}}, "states_at_the_fermi_level_per_eV_per_atom": 0.53, "mean_states_per_eV_per_atom_in_ranges_from_the_fermi_level": {"−1.5 to 0 eV": 1.06, "−0.3 to 0 eV": 0.68, "0 to 0.3 eV": 0.43, "0 to 1.5 eV": 0.36}, "shares_at_the_fermi_level_percent": {"Ru 4d": 78, "Ta 5d": 9, "Ge 4p": 3, "Ge 4s": 1, "the rest": 9}, "states_at_the_fermi_level_per_eV_per_atom_of_its_element": {"Ta 5d": 0.2, "Ru 4d": 0.66, "Ge 4s": 0.031, "Ge 4p": 0.14}}, "ground_state": {"method": "r²SCAN", "program": "our DFT code", "energy_above_hull_meV_per_atom": 0, "magnetic_order": "none"}, "notes_on_the_results": {"notes": ["Within 1.5 eV of the Fermi level the density of states, per eV and atom and averaged over about 0.1 eV, is highest (1.39) at −1.45 eV. Within 1.5 eV of the Fermi level it is lowest (0.18) at +1.35 eV."]}, "run_times": {"this_property": ["Our DFT code, r²SCAN single point with density of states (16 atoms, 252 k-points, 1,344-point k-mesh for the density of states): 51 s on 16 vCPUs (Intel Xeon)."]}}